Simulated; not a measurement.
{"formula": "C20H32Cl2MnN4O12", "space_group": "P-1", "property": "magnetic ground state among collinear orders", "method": {"name": "r²SCAN+rVV10", "program": "dft", "known_error": "On insulators without a U in our tests, it told rightly whether a magnet has a net moment or is an antiferromagnet in 124 of 135, missed measured ordered moments by 0.4 μB on average, and gave an order to 9 of 22 that really have none. Its competing phases and elements may have used any of our builds. Put on one zero, their energies agreed within 0.13 meV per atom in nine of ten, but about one magnetic run in fifty ended in another state."}, "notes": ["The moments are spins alone, and a site's is that within a sphere whose radius is about 0.4 of its atom's shortest bond.", "Without a U, the gap in r²SCAN+rVV10 of a compound with moments on an open d shell can be several times too narrow."], "caution": "Some of these results are doubtful; see the notes after them.", "structure": {"cell": {"a": 6.396, "b": 10.254, "c": 10.401, "alpha": 84.79, "beta": 74.57, "gamma": 89.92}, "sites": [["N", "2i", 0.2074, 0.692, 0.5842], ["N", "2i", 0.3415, 0.0789, 0.3209], ["H", "2i", 0.1218, 0.593, 0.7743], ["H", "2i", 0.1387, 0.824, 0.7876], ["H", "2i", 0.1541, 0.7599, 0.9298], ["H", "2i", 0.1108, 0.7882, 0.1468], ["H", "2i", 0.1669, 0.3757, 0.693], ["H", "2i", 0.1751, 0.9119, 0.2076], ["H", "2i", 0.2084, 0.1993, 0.6171], ["H", "2i", 0.2184, 0.4037, 0.9443], ["H", "2i", 0.2611, -0.0104, 0.5138], ["H", "2i", 0.297, 0.7788, 0.3905], ["H", "2i", 0.315, 0.1847, 0.9305], ["H", "2i", 0.3437, 0.5674, 0.29], ["H", "2i", 0.4276, 0.0568, 0.8758], ["H", "2i", 0.3689, 0.3956, 0.2151], ["H", "2i", 0.413, 0.1757, 0.1318], ["H", "2i", 0.4613, 0.3747, 0.9233], ["Mn", "1a", 0, 0, 0], ["C", "2i", 0.1719, 0.5804, 0.6685], ["C", "2i", 0.1972, 0.4597, 0.6192], ["C", "2i", 0.2559, 0.2025, 0.5089], ["C", "2i", 0.2593, 0.448, 0.4812], ["C", "2i", 0.2695, 0.6847, 0.4497], ["C", "2i", 0.2834, 0.084, 0.4553], ["C", "2i", 0.2866, 0.3206, 0.4261], ["C", "2i", 0.295, 0.5656, 0.3979], ["C", "2i", 0.3443, 0.3104, 0.2875], ["C", "2i", 0.3704, 0.1903, 0.2372], ["O", "2i", 0.0612, 0.875, 0.172], ["O", "2i", 0.1165, 0.8401, 0.8831], ["O", "2i", 0.1829, 0.8065, 0.6295], ["O", "2i", 0.3203, 0.089, 0.952], ["O", "2i", 0.3319, 0.3487, 0.8978], ["O", "2i", 0.3711, 0.9644, 0.2721], ["Cl", "2i", 0.2087, 0.6027, 0.0604]], "relaxed_in": "r²SCAN+rVV10", "starting_structure": "a measured one from the Crystallography Open Database"}, "values": {"magnetic_order": "ferromagnetic", "kind_of_order_is_decided_in_this_method": false, "net_moment_μB_per_formula_unit": 5.0, "magnetisation_T": 0.089, "site_moments_μB": {"Mn": 4.25}}, "ground_state": {"method": "r²SCAN+rVV10", "program": "dft", "energy_above_hull_meV_per_atom": 245}, "notes_on_the_results": {"notes": ["The lowest orders that were compared lie within 1 meV per magnetic atom of each other, so in this method the crystal would order only below about 10 K, if at all, unless other pairs of spins couple more strongly.", "Its volume ends 7% smaller and its cell's a ends 6% shorter than in the measured structure from which it began. The calculation leaves out thermal and zero-point expansion.", "The magnetic order is undecided, since the lowest states are too close to rank with confidence. One of them has opposed spins and no net moment, and the values are for another.", "This is the lowest state found from eight collinear starts. With the full k-points, and relaxed only where that promised a gain, the best other state, in which the share of Mn–Mn pairs that are opposed is none at 6.40 Å, none at 10.25 Å and all at 10.40 Å, lies within 0.1 meV per Mn of it.", "Holding a net 1 μB per Mn in place of 5 costs 2.1 eV with no atom moved, so that wasn't relaxed."]}}